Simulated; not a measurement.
{"formula": "Ca2CoPt3Ge4", "space_group": "P-4m2", "property": "magnetic moments under pressure", "method": {"name": "r²SCAN, from cells of slightly less and more volume with the shape and atoms relaxed, at 0 K", "program": "dft", "known_error": "In our tests of r²SCAN on three strongly magnetic metals, the net moment's fall with pressure was within 12% of the measured one in two of them, but three times too small in YFe₂, and in 29 crystals whose d ln m/d ln V was 1 or more, another meta-GGA found no magnetic order in half, and typically differed by a factor of two in the rest."}, "notes": ["The values leave out spin–orbit coupling.", "The remaining notes are on the crystal's structure and ground state.", "r²SCAN puts the magnetic metals Cr, Fe and Co too low in energy beside many of their compounds, so one that has been made can seem unstable, most of all where that element is among its competing phases.", "r²SCAN can give a metal moments that are too large, or that the real one lacks, and can choose the wrong order."], "structure": {"cell": {"a": 4.223, "c": 10.233}, "sites": [["Ca", "2g", 0, 0.5, 0.2451], ["Co", "1a", 0, 0, 0], ["Pt", "1b", 0.5, 0.5, 0], ["Pt", "2g", 0, 0.5, 0.6321], ["Ge", "1c", 0.5, 0.5, 0.5], ["Ge", "1d", 0, 0, 0.5], ["Ge", "2g", 0, 0.5, 0.8759]], "relaxed_in": "r²SCAN", "starting_structure": "a calculated one from the Alexandria database"}, "values": {"log_moment_slope_with_log_volume": 1.88, "hydrostatic_bulk_modulus_GPa": 111}, "ground_state": {"method": "r²SCAN", "program": "dft", "energy_above_hull_meV_per_atom": 13, "magnetic_order": "antiferromagnetic"}, "notes_on_the_results": {"notes": ["With 2% less and more volume (steps of 0.02 in ln V), and the shape and atoms relaxed, in the same magnetic order, the pressure changes by +2.34 and −2.12 GPa, which is a bulk modulus of 111 GPa. Each 1% of volume changes a by 0.45% and c by 0.11%.", "The integral of the spin density's size, which is 0.19 μB per atom, changes by −3.92% when squeezed and by +3.59% when stretched, so d ln m/d ln V is 1.88."]}, "run_times": {"this_property": ["r²SCAN relaxation in a fixed cell, 5 runs (40 atoms, 144 k-points, spin-polarised): from 92 s (1 step) to 2.9 min (4 steps) on 16 vCPUs (AMD EPYC), summing to 12 min."]}}